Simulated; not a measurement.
{"material": "amorphous SiO₂/largely crystalline HfO₂ with an oxide layer of Pr, at 10.9×10¹⁴ cations/cm²", "family": "thinner and thicker dipole layers between amorphous silica and largely crystalline hafnia", "design": {"dopant": "Pr", "codopant": null, "share": 50, "cations": 12}, "added_cations_1e14_per_cm2": {"Pr": 10.88}, "method": "Learned potentials made this structure. NEP89 quenched the two films, and PET-MAD relaxed them, and then, with every mass set to 25 u, melted the middle of the stack at 5000 K, held it at 3200 K for 4.5 ps, cooled it to 1400 K in 9 ps and then to 100 K, and relaxed it. r²SCAN in our DFT code at 500 eV (PAW, Γ point, dipole correction) then relaxed it for up to 12 steps, towards 0.12 eV/Å. Atoms tagged 0 stayed where the potentials put them, and those tagged 2 moved as one body. The undoped stacks' and crystalline oxides' values were calculated beforehand in our DFT code, with the same PAW files. A threshold shift is the vacuum step of a blank, which is the same stack with a layer of HfO₂, less this stack's. The learned potential is poor for open 4f shells, so it melted La in place of Pr, and only the DFT relaxation tells the two apart. There Pr is trivalent, with its 4f electrons held in the core, so their levels are left out of the gap. The blank's layer has as many cations as this one. What HSE06 adds to the blank is taken from a blank with eight. No cell was tested for whether bonds still join the silica to the hafnia.", "check_against_measurements": "At this dose the method failed its check. With La, Al and Y, mean shifts from the blank were 0.37 V off, where predicting no shift gives 0.29, though the three came out in the measured order. From the stack with no layer, which wasn't the check's zero, they were 0.20 V off. The measured values were interpolated or scaled from other doses, and the other elements and quantities are unchecked at this one. No measured shift was compared for Pr.", "limits": "There is no silicon channel, gate metal or fixed charge, and the layer was put at the interface by hand. The potentials have no explicit long-range electrostatics. PET-MAD's energies favour large dipoles more than r²SCAN's do, so it probably exaggerates differences between layers. The slab's free faces can set its gap. The melt's height is fixed by an assumed volume for each oxide, which the added thickness mostly repeats.", "note": "This is one small glass. Its step scatters from glass to glass by 0.6 to 1.2 V, depending on the layer, so only the mean of many is a prediction. A state's shares are as our DFT code divides it among the atoms, and another division would give other shares.", "caution": "Some of these results are doubtful; see the notes after them.", "zero_of_the_shifts": "The blank only adds HfO₂ to HfO₂, which should shift nothing, yet its vacuum step lies 0.41 ± 0.05 V from that of the stack with no layer, for an unknown cause. So the zero of these shifts is unsure by about that much, and those from the blank were mostly more negative than the measured ones.", "threshold_shift_of_all_cells_V": {"mean": -0.858, "standard_error": 0.08, "cells": 127, "mean_from_the_stack_with_no_layer": -0.445}, "r2SCAN": {"vacuum_step_hafnia_less_silica_eV": -1.045, "slab_gap_eV": 3.958, "highest_filled_state_shares": {"O": 0.95, "Si": 0.02, "Hf": 0.0, "Pr": 0.02}, "lowest_empty_state_shares": {"O": 0.39, "Si": 0.0, "Hf": 0.6, "Pr": 0.01}, "threshold_shift_V": -0.698, "largest_force_left_eV_per_angstrom": 1.1, "dopants": {"Pr": {"effective_coordination_number": 5.89, "oxygen_bond_angstrom": 2.421, "share_of_its_oxygens_on_Si": 0.46, "share_of_its_oxygens_on_Hf": 0.52}}, "Si_O_Si_bridges": 42, "oxygens_on_one_Si": 13, "O_O_bonds": 0}, "structure_from_the_learned_potentials": {"cell_angstrom": [10.5, 10.5, 31.0], "elements": "O O O O Si O O Si Si Si O O Si O O O O Si Si O O O O O Si Si O Si O O O O O Si Si Si O Si Si Si Si O O O O O O Si O O O O O O O O O O Si Si Si O O Si O O Si O O O Si O O O O O Hf O O Hf O O O O Hf O O O O O O O Hf O Hf O Hf O O Hf O O Hf Hf Hf Hf O Hf Hf O O Hf O O Hf O O O O O O Hf Hf O Hf O O O O O Hf Hf Hf O O Hf O Hf O O Hf O O O O O O O O O Pr O O Pr O O O Pr O Pr Pr Pr O Pr Pr O Pr O O Pr Pr Pr O O", "tags": "101101000001100010010001011001010111111110001101100101011110111010010001211112222122122111112211122211121112211212122121211121121212222212211222111111111111111111111111111111", "positions_angstrom": [[1.384, 5.926, 10.876], [8.428, 9.501, 7.549], [1.324, 2.431, 9.685], [6.148, 2.333, 14.902], [6.46, 1.243, 6.072], [9.109, 7.709, 11.927], [7.334, 5.438, 5.789], [0.918, 10.482, 6.587], [5.293, 10.36, 8.317], [8.407, 6.592, 6.248], [3.147, 2.494, 6.155], [7.461, 5.732, 11.205], [4.227, 5.042, 11.919], [2.041, 4.934, 6.126], [6.105, 4.55, 8.039], [6.341, 0.931, 7.665], [5.18, 10.476, 9.908], [0.314, 2.493, 8.399], [7.405, 8.448, 8.244], [1.827, 10.408, 10.164], [0.814, 1.424, 7.309], [8.409, 8.034, 5.417], [5.873, 8.886, 7.856], [4.547, 5.155, 10.312], [0.693, 5.272, 6.993], [5.675, 1.057, 13.981], [5.769, 1.504, 12.321], [3.574, 0.929, 6.201], [9.287, 2.164, 8.792], [5.508, 2.863, 9.934], [3.861, 0.274, 7.676], [3.641, 1.641, 10.933], [2.281, 0.068, 5.688], [0.643, 9.633, 9.374], [1.333, 4.955, 12.193], [2.84, 6.172, 16.619], [2.91, 4.734, 17.4], [0.552, 6.587, 9.655], [8.817, 1.182, 10.036], [8.357, 6.983, 10.704], [2.095, 1.414, 10.727], [7.872, 6.982, 7.74], [10.147, 10.115, 5.638], [5.003, 0.852, 5.402], [6.562, 10.242, 14.157], [0.782, 8.16, 10.027], [0.218, 3.897, 7.658], [5.307, 1.386, 10.735], [1.331, 1.503, 12.183], [9.927, 5.966, 6.222], [1.153, 6.205, 8.221], [3.983, 6.534, 12.562], [7.592, 0.254, 5.412], [1.041, 5.858, 13.47], [3.555, 4.084, 8.166], [7.262, 1.266, 10.313], [3.312, 8.299, 14.278], [5.359, 4.29, 12.754], [10.466, 2.33, 12.507], [6.264, 4.364, 6.407], [4.289, 7.033, 14.122], [9.736, 10.334, 9.799], [0.137, 3.885, 12.02], [4.898, 4.13, 9.08], [9.318, 1.827, 11.474], [6.743, 2.852, 5.958], [3.355, 4.049, 6.54], [9.497, 6.261, 9.737], [0.94, 9.397, 7.79], [4.732, 4.597, 5.852], [8.635, 9.6, 5.94], [7.583, 8.195, 9.85], [4.629, 9.674, 23.782], [3.094, 9.538, 19.759], [5.773, 5.566, 20.393], [5.368, 10.137, 17.965], [4.502, 4.454, 19.318], [7.398, 0.928, 25.542], [2.1, 9.672, 23.576], [0.858, 2.674, 25.164], [7.398, 7.93, 25.554], [0.576, 6.231, 19.866], [7.398, 4.423, 25.548], [4.955, 4.428, 25.59], [2.053, 9.506, 21.447], [4.955, 7.922, 25.593], [4.634, 2.676, 23.777], [8.631, 7.964, 21.928], [8.589, 1.002, 21.887], [8.248, 4.382, 21.834], [5.774, 2.921, 19.923], [3.326, 7.882, 21.917], [6.103, 2.675, 25.171], [9.877, 9.674, 23.785], [2.028, 6.181, 21.398], [3.293, 4.42, 21.96], [7.331, 9.722, 21.521], [4.956, 0.927, 25.593], [7.349, 6.183, 23.593], [6.102, 9.674, 25.174], [6.21, 8.127, 21.132], [0.837, 7.866, 21.669], [1.674, 2.941, 17.992], [0.853, 6.175, 25.167], [2.001, 2.897, 21.532], [9.787, 0.961, 19.542], [1.301, 9.618, 16.284], [3.515, 7.924, 24.062], [6.098, 6.175, 25.174], [0.358, 9.945, 20.394], [8.93, 6.74, 15.544], [8.762, 7.926, 24.075], [6.07, 0.738, 21.25], [7.348, 9.676, 23.589], [7.254, 2.52, 21.361], [4.632, 6.176, 23.774], [10.21, 4.428, 25.595], [1.37, 2.94, 15.962], [2.151, 7.928, 25.54], [3.495, 1.827, 17.288], [9.878, 6.178, 23.781], [9.936, 7.923, 20.171], [7.254, 6.315, 21.427], [2.892, 0.982, 21.804], [3.518, 4.426, 24.059], [8.711, 0.935, 17.741], [3.24, 5.989, 19.783], [2.105, 2.677, 23.576], [2.971, 3.049, 19.671], [2.152, 4.422, 25.533], [10.457, 8.086, 16.226], [3.52, 0.925, 24.059], [8.766, 4.427, 24.074], [10.211, 0.926, 25.593], [9.881, 2.678, 23.781], [0.857, 9.672, 25.166], [9.852, 8.193, 18.125], [8.768, 0.926, 24.071], [2.151, 0.922, 25.53], [8.398, 9.711, 19.839], [9.9, 4.534, 20.099], [2.102, 6.181, 23.58], [10.209, 7.923, 25.598], [7.354, 2.68, 23.587], [0.044, 4.121, 18.195], [8.598, 6.213, 19.968], [2.8, 4.247, 12.2], [0.714, 4.54, 21.681], [1.282, 6.469, 16.228], [4.107, 0.886, 14.448], [1.396, 8.087, 12.721], [5.861, 7.23, 14.414], [0.739, 1.196, 18.118], [3.573, 9.825, 16.249], [9.898, 2.342, 13.986], [8.438, 2.703, 19.735], [3.76, 5.82, 15.197], [4.313, 0.961, 19.584], [0.011, 8.69, 14.12], [3.831, 3.102, 15.444], [7.555, 9.251, 17.698], [8.041, 8.469, 13.86], [6.45, 7.287, 17.933], [7.276, 3.614, 11.816], [10.197, 4.653, 15.622], [3.56, 7.475, 17.208], [4.619, 7.798, 19.438], [8.891, 9.476, 15.846], [5.455, 4.29, 17.544], [6.682, 5.897, 16.294], [10.328, 0.87, 15.928], [7.064, 2.558, 17.597], [8.175, 4.059, 16.447], [0.419, 2.471, 20.359]]}, "structure_after_r2SCAN": {"cell_angstrom": [10.5, 10.5, 31.0], "elements": "O O O O Si O O Si Si Si O O Si O O O O Si Si O O O O O Si Si O Si O O O O O Si Si Si O Si Si Si Si O O O O O O Si O O O O O O O O O O Si Si Si O O Si O O Si O O O Si O O O O O Hf O O Hf O O O O Hf O O O O O O O Hf O Hf O Hf O O Hf O O Hf Hf Hf Hf O Hf Hf O O Hf O O Hf O O O O O O Hf Hf O Hf O O O O O Hf Hf Hf O O Hf O Hf O O Hf O O O O O O O O O Pr O O Pr O O O Pr O Pr Pr Pr O Pr Pr O Pr O O Pr Pr Pr O O", "tags": "101101000001100010010001011001010111111110001101100101011110111010010001211112222122122111112211122211121112211212122121211121121212222212211222111111111111111111111111111111", "positions_angstrom": [[1.645, 6.207, 10.717], [8.428, 9.501, 7.549], [1.392, 2.37, 9.622], [6.304, 2.732, 14.705], [6.46, 1.243, 6.072], [9.061, 7.596, 11.928], [7.334, 5.438, 5.789], [0.918, 10.482, 6.587], [5.293, 10.36, 8.317], [8.407, 6.592, 6.248], [3.147, 2.494, 6.155], [7.456, 5.633, 11.234], [4.362, 5.375, 11.859], [2.041, 4.934, 6.126], [6.105, 4.55, 8.039], [6.341, 0.931, 7.665], [5.126, 10.495, 9.908], [0.314, 2.493, 8.399], [7.405, 8.448, 8.244], [1.797, 10.386, 10.286], [0.814, 1.424, 7.309], [8.409, 8.034, 5.417], [5.873, 8.886, 7.856], [4.639, 5.189, 10.283], [0.693, 5.272, 6.993], [5.568, 1.498, 13.9], [5.962, 1.717, 12.281], [3.574, 0.929, 6.201], [9.287, 2.164, 8.792], [5.426, 2.773, 9.759], [3.861, 0.274, 7.676], [3.683, 1.626, 11.051], [2.281, 0.068, 5.688], [0.593, 9.729, 9.366], [1.478, 5.208, 11.98], [2.91, 7.144, 16.084], [2.949, 5.718, 16.888], [0.54, 6.658, 9.614], [8.749, 1.276, 10.034], [8.319, 6.871, 10.718], [2.146, 1.444, 10.766], [7.872, 6.982, 7.74], [10.147, 10.115, 5.638], [5.003, 0.852, 5.402], [6.097, 10.604, 14.55], [0.6, 8.246, 9.965], [0.218, 3.897, 7.658], [5.433, 1.425, 10.696], [1.238, 1.708, 12.14], [9.927, 5.966, 6.222], [1.153, 6.205, 8.221], [4.063, 6.964, 12.157], [7.592, 0.254, 5.412], [1.022, 6.128, 13.192], [3.555, 4.084, 8.166], [7.224, 1.025, 10.277], [3.505, 9.058, 13.58], [5.329, 4.783, 12.988], [10.462, 2.724, 12.169], [6.264, 4.364, 6.407], [4.462, 7.78, 13.543], [9.73, 10.447, 9.874], [0.424, 4.11, 11.454], [4.898, 4.13, 9.08], [9.182, 2.09, 11.412], [6.743, 2.852, 5.958], [3.355, 4.049, 6.54], [9.529, 6.204, 9.763], [0.94, 9.397, 7.79], [4.732, 4.597, 5.852], [8.635, 9.6, 5.94], [7.591, 8.137, 9.846], [4.719, 10.786, 23.071], [3.152, 10.616, 18.998], [5.86, 6.677, 19.696], [5.631, 11.459, 17.459], [4.569, 5.522, 18.663], [7.488, 2.04, 24.83], [2.19, 10.784, 22.864], [0.948, 3.786, 24.453], [7.487, 9.042, 24.842], [0.627, 7.29, 19.151], [7.487, 5.535, 24.837], [5.044, 5.54, 24.879], [2.12, 10.603, 20.714], [5.044, 9.034, 24.882], [4.723, 3.788, 23.066], [8.723, 9.08, 21.219], [8.706, 2.109, 21.146], [8.354, 5.491, 21.125], [5.846, 4.015, 19.269], [3.402, 8.991, 21.202], [6.192, 3.787, 24.459], [9.966, 10.786, 23.074], [2.081, 7.277, 20.696], [3.359, 5.514, 21.269], [7.411, 10.823, 20.807], [5.046, 2.039, 24.882], [7.439, 7.295, 22.881], [6.191, 10.786, 24.462], [6.279, 9.22, 20.55], [0.918, 8.957, 20.928], [1.697, 3.942, 17.479], [0.942, 7.287, 24.455], [2.036, 4.014, 20.859], [9.783, 2.029, 18.885], [1.448, 10.528, 15.627], [3.604, 9.037, 23.35], [6.187, 7.288, 24.462], [0.387, 11.05, 19.765], [8.87, 7.768, 15.13], [8.852, 9.038, 23.364], [6.156, 1.867, 20.683], [7.437, 10.788, 22.877], [7.332, 3.626, 20.664], [4.721, 7.289, 23.062], [10.3, 5.54, 24.884], [1.432, 3.938, 15.42], [2.241, 9.04, 24.828], [3.478, 2.79, 16.858], [9.968, 7.29, 23.069], [9.988, 9.03, 19.443], [7.332, 7.429, 20.732], [2.939, 2.072, 21.106], [3.607, 5.538, 23.347], [8.831, 2.002, 17.038], [3.32, 7.072, 19.131], [2.194, 3.789, 22.864], [3.056, 4.135, 19.075], [2.241, 5.534, 24.822], [10.569, 9.086, 15.558], [3.609, 2.037, 23.348], [8.855, 5.539, 23.362], [10.301, 2.038, 24.882], [9.97, 3.79, 23.07], [0.946, 10.784, 24.454], [9.91, 9.336, 17.443], [8.858, 2.038, 23.359], [2.241, 2.035, 24.818], [8.417, 10.796, 19.094], [9.932, 5.633, 19.434], [2.191, 7.293, 22.869], [10.298, 9.035, 24.886], [7.443, 3.793, 22.876], [-0.016, 5.148, 17.481], [8.648, 7.32, 19.252], [2.95, 4.571, 12.266], [0.763, 5.64, 21.009], [1.374, 7.44, 15.616], [3.975, 1.783, 14.152], [1.619, 8.376, 12.307], [6.051, 7.909, 13.703], [0.841, 2.164, 17.562], [3.687, 10.778, 15.949], [9.784, 3.221, 13.57], [8.475, 3.784, 19.026], [3.924, 6.735, 14.768], [4.399, 2.085, 19.052], [0.086, 9.264, 13.488], [3.817, 4.066, 14.952], [7.61, 10.343, 16.843], [8.154, 9.276, 13.283], [6.414, 8.46, 17.286], [7.514, 3.951, 12.928], [10.211, 5.638, 15.138], [3.599, 8.455, 16.684], [4.718, 8.858, 18.881], [9.094, 10.537, 15.027], [5.511, 5.264, 16.872], [6.695, 6.918, 15.722], [10.559, 1.822, 15.408], [7.069, 3.476, 16.891], [7.964, 4.856, 15.139], [0.509, 3.619, 19.578]]}, "notes_on_the_results": {"known_limit": "Where our DFT code holds a lanthanide's 4f shell in the core, it uses pslibrary's PAW files with an added f projector. That projector was set by agreement with VASP, so a repeat in VASP isn't wholly independent. "}, "run_times": ["melt and quench of 2 cells with the learned potential PET-MAD, 64 runs (174 atoms): 2,315 to 6,805 s each on 4 vCPUs (AMD EPYC, Intel Xeon).", "r²SCAN relaxation in our DFT code, 128 runs (174 atoms): 188 to 1,014 s each on 16 vCPUs (AMD EPYC, Intel Xeon).", "HSE06 single point in our DFT code, 4 runs (174 atoms): 614 to 946 s each on 16 vCPUs (AMD EPYC, Intel Xeon)."]}